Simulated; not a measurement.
{"series": "Na adatoms on Si(100), with different endings", "what_changes": "the surface's ending", "about": "These values are gathered from the members' own records, and the series may have further members that aren't given here. A pair of members is compared in the methods that have both. The methods disagree on it if two put it in opposite orders, each by more than any stated margin, and it's otherwise too close to tell if one is within that margin. Signs are counted likewise. A percentage is null where the mean size is within the margin. Agreement between methods doesn't show that they're right.", "quantities": [{"quantity": "barrier for hopping, in the easiest direction, in eV", "methods_and_checks": ["Plane-wave PAW in the DFT code. Sites and paths were searched on a learned potential that was corrected to each member's first method, and were converged in every semilocal one, while any hybrid's values are single points. A barrier for hopping is the highest saddle on the lowest route that was found from the adatom's lowest site to a copy of it, less that site's energy. On flat faces, mostly of metals, r²SCAN+rVV10's barriers have a median error of 26% against 87 measurements, which misses our mark of 20%. Only 9 of them weren't on metals."], "members": [{"member": "Si(100)-(2×1), with one Cl on each dimer atom", "note": "Its own record lists a doubt.", "r²SCAN+rVV10": 0.632, "rev-vdW-DF2": 0.562, "PBEsol": 0.578, "HSE06": 0.56}, {"member": "Si(100)-(2×1), with one H on each dimer atom", "note": "Its own record lists a doubt. Its lowest site leaves the surface's caps whole. One or two starts with the atom inside the surface's bonds to H gave no converged structure with such a bond open, which doesn't rule out a lower one.", "r²SCAN+rVV10": 0.076, "rev-vdW-DF2": 0.099, "PBEsol": 0.044, "HSE06": 0.066}, {"member": "Si(100)-(2×1), with one OH and one H on each dimer, and every OH on the same side of the row", "note": "Its own record lists a doubt. The search's lowest site opens no bond of the surface's caps. A separate start, with the atom inside one of the surface's bonds to H, ended with one O–H bond open, 2.10 eV higher in r²SCAN+rVV10. That is only a local minimum, and other such structures, which can be far lower, weren't sought.", "r²SCAN+rVV10": 0.412, "HSE06": 0.406}, {"member": "bare Si(100), with buckled dimers (p(2×2))", "note": "Its own record lists a doubt."}]}, {"quantity": "adsorption energy, in eV", "methods_and_checks": ["Plane-wave PAW in the DFT code. Sites and paths were searched on a learned potential that was corrected to each member's first method, and were converged in every semilocal one, while any hybrid's values are single points. An adsorption energy is from the clean slab and the free atom, and is negative where the atom binds. Against 26 measured adsorption energies of metal atoms, nearly all on metals, r²SCAN+rVV10's median error is 26% (0.53 eV; always guessing the measured median gives 15%), and it binds too strongly in 21. That misses our mark of 10%."], "members": [{"member": "Si(100)-(2×1), with one Cl on each dimer atom", "note": "Its own record lists a doubt.", "r²SCAN+rVV10": -2.379, "rev-vdW-DF2": -2.164, "PBEsol": -2.388, "HSE06+D3(BJ)": -2.442}, {"member": "Si(100)-(2×1), with one H on each dimer atom", "note": "Its own record lists a doubt. Its lowest site leaves the surface's caps whole. One or two starts with the atom inside the surface's bonds to H gave no converged structure with such a bond open, which doesn't rule out a lower one.", "r²SCAN+rVV10": -1.093, "rev-vdW-DF2": -0.891, "PBEsol": -1.176, "HSE06+D3(BJ)": -1.146}, {"member": "Si(100)-(2×1), with one OH and one H on each dimer, and every OH on the same side of the row", "note": "Its own record lists a doubt. The search's lowest site opens no bond of the surface's caps. A separate start, with the atom inside one of the surface's bonds to H, ended with one O–H bond open, 2.10 eV higher in r²SCAN+rVV10. That is only a local minimum, and other such structures, which can be far lower, weren't sought.", "r²SCAN+rVV10": -1.818, "rev-vdW-DF2": -1.64, "PBEsol": -1.853, "HSE06+D3(BJ)": -1.855}, {"member": "bare Si(100), with buckled dimers (p(2×2))", "note": "Its own record lists a doubt.", "r²SCAN+rVV10": -2.397, "rev-vdW-DF2": -2.03, "PBEsol": -2.286, "HSE06+D3(BJ)": -2.271}], "agreement": {"margin": 0.02, "all methods": {"on_each_member's_sign": {"agree": 4, "disagree": 0}, "on_each_pair's_order": {"agree": 5, "disagree": 0, "too_close_to_tell": 1}}, "rev-vdW-DF2 against r²SCAN+rVV10": {"on_each_member's_sign": {"agree": 4, "disagree": 0}, "on_each_pair's_order": {"agree": 5, "disagree": 0, "too_close_to_tell": 1}, "mean_difference": 0.24, "mean_absolute_difference_as_percent_of_the_mean_size": 12.5, "mean_absolute_difference_in_changes_between_members_as_percent_of_their_mean_size": 13.0}, "PBEsol against r²SCAN+rVV10": {"on_each_member's_sign": {"agree": 4, "disagree": 0}, "on_each_pair's_order": {"agree": 5, "disagree": 0, "too_close_to_tell": 1}, "mean_difference": -0.004, "mean_absolute_difference_as_percent_of_the_mean_size": 3.1, "mean_absolute_difference_in_changes_between_members_as_percent_of_their_mean_size": 13.6}, "HSE06+D3(BJ) against r²SCAN+rVV10": {"on_each_member's_sign": {"agree": 4, "disagree": 0}, "on_each_pair's_order": {"agree": 5, "disagree": 0, "too_close_to_tell": 1}, "mean_difference": -0.00675, "mean_absolute_difference_as_percent_of_the_mean_size": 3.6, "mean_absolute_difference_in_changes_between_members_as_percent_of_their_mean_size": 13.0}}}, {"quantity": "barrier for hopping, in any other direction, in eV", "methods_and_checks": ["Plane-wave PAW in the DFT code. Sites and paths were searched on a learned potential that was corrected to each member's first method, and were converged in every semilocal one, while any hybrid's values are single points. A barrier for hopping is the highest saddle on the lowest route that was found from the adatom's lowest site to a copy of it, less that site's energy. On flat faces, mostly of metals, r²SCAN+rVV10's barriers have a median error of 26% against 87 measurements, which misses our mark of 20%. Only 9 of them weren't on metals."], "members": [{"member": "Si(100)-(2×1), with one H on each dimer atom", "note": "Its own record lists a doubt. Its lowest site leaves the surface's caps whole. One or two starts with the atom inside the surface's bonds to H gave no converged structure with such a bond open, which doesn't rule out a lower one.", "r²SCAN+rVV10": 0.37, "rev-vdW-DF2": 0.342, "PBEsol": 0.325, "HSE06": 0.305}, {"member": "Si(100)-(2×1), with one OH and one H on each dimer, and every OH on the same side of the row", "note": "Its own record lists a doubt. The search's lowest site opens no bond of the surface's caps. A separate start, with the atom inside one of the surface's bonds to H, ended with one O–H bond open, 2.10 eV higher in r²SCAN+rVV10. That is only a local minimum, and other such structures, which can be far lower, weren't sought.", "r²SCAN+rVV10": 0.902, "rev-vdW-DF2": 0.873, "PBEsol": 0.813, "HSE06": 0.834}, {"member": "bare Si(100), with buckled dimers (p(2×2))", "note": "Its own record lists a doubt.", "r²SCAN+rVV10": 0.294, "rev-vdW-DF2": 0.172, "PBEsol": 0.221, "HSE06": 0.268}], "agreement": {"margin": 0.02, "all methods": {"on_each_member's_sign": {"agree": 3, "disagree": 0}, "on_each_pair's_order": {"agree": 3, "disagree": 0}}, "rev-vdW-DF2 against r²SCAN+rVV10": {"on_each_member's_sign": {"agree": 3, "disagree": 0}, "on_each_pair's_order": {"agree": 3, "disagree": 0}, "mean_difference": -0.0597, "mean_absolute_difference_as_percent_of_the_mean_size": 11.4, "mean_absolute_difference_in_changes_between_members_as_percent_of_their_mean_size": 15.5}, "PBEsol against r²SCAN+rVV10": {"on_each_member's_sign": {"agree": 3, "disagree": 0}, "on_each_pair's_order": {"agree": 3, "disagree": 0}, "mean_difference": -0.069, "mean_absolute_difference_as_percent_of_the_mean_size": 13.2, "mean_absolute_difference_in_changes_between_members_as_percent_of_their_mean_size": 7.2}, "HSE06 against r²SCAN+rVV10": {"on_each_member's_sign": {"agree": 3, "disagree": 0}, "on_each_pair's_order": {"agree": 3, "disagree": 0}, "mean_difference": -0.053, "mean_absolute_difference_as_percent_of_the_mean_size": 10.2, "mean_absolute_difference_in_changes_between_members_as_percent_of_their_mean_size": 6.9}}}]}